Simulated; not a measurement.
{"series": "Core levels after adsorption of water and the alcohols, ROH, on fluorinated monoclinic HfO₂(-111), with 18.3 F per nm²", "what_changes": "the group R", "about": "These values are gathered from the members' own records, and the series may have further members that aren't given here. A pair of members is compared in the methods that have both. The methods disagree on it if two put it in opposite orders, each by more than any stated margin, and it's otherwise too close to tell if one is within that margin. Signs are counted likewise. A percentage is null where the mean size is within the margin. Agreement between methods doesn't show that they're right.", "quantities": [{"quantity": "O 1s binding energy from the clean face's vacuum level, in eV", "methods_and_checks": ["Plane-wave PAW DFT in VASP 6.6.1, as the difference of total energies with and without a core hole, corrected on a surface for the hole's periodic images. Each functional takes the same structure, which r²SCAN+rVV10 in our DFT code relaxed, mostly from a learned potential's proposal. Each element's binding energies are tied to one measured line, so the functionals' agreement on their size shows little, and it's their changes between members that test them. The runs have a frozen core, and on our test molecules r²SCAN's 2p shifts of Al, Si, P and S were on average 6 to 7% larger than all-electron PySCF's, by up to 0.6 eV, and some metals' were off by as large a share or more. A small shift whose initial- and final-state parts nearly cancel can be off by a larger one. A member with unlike atoms of an element gives the sort that its note names. Unless the quantity names an element, that atom can be of another element from one member to the next, as the one that binds comes first. Outside metals each face has its own zero, its vacuum level, so a change of binding energy between faces includes that of their potentials, and spectra wouldn't show it as it stands. Members can differ in their site and coverage, and their own records have the known errors."], "members": [{"member": "H2O", "note": "1s of O in H2O, bonded to 2 H, and to Hf of the surface; its sort is unchecked against measurements", "r²SCAN": 540.88, "HSE06": 540.93, "PBEsol": 540.71}, {"member": "MeOH", "note": "1s of O in MeOH, bonded to H and C, and to Hf of the surface; its sort is unchecked against measurements", "r²SCAN": 540.07, "HSE06": 540.12, "PBEsol": 540.03}, {"member": "EtOH", "note": "1s of O in EtOH, bonded to H and C, and to Hf of the surface; its sort is unchecked against measurements", "r²SCAN": 539.78, "HSE06": 539.83, "PBEsol": 539.73}, {"member": "iPrOH", "note": "1s of O in iPrOH, bonded to H and C, and to Hf of the surface; its sort is unchecked against measurements", "r²SCAN": 539.55, "HSE06": 539.61, "PBEsol": 539.51}], "agreement": {"margin": 0.1, "all methods": {"on_each_member's_sign": {"agree": 4, "disagree": 0}, "on_each_pair's_order": {"agree": 6, "disagree": 0}}, "HSE06 against r²SCAN": {"on_each_member's_sign": {"agree": 4, "disagree": 0}, "on_each_pair's_order": {"agree": 6, "disagree": 0}, "mean_difference": 0.0525, "mean_absolute_difference_as_percent_of_the_mean_size": 0.0, "mean_absolute_difference_in_changes_between_members_as_percent_of_their_mean_size": 0.7}, "PBEsol against r²SCAN": {"on_each_member's_sign": {"agree": 4, "disagree": 0}, "on_each_pair's_order": {"agree": 6, "disagree": 0}, "mean_difference": -0.075, "mean_absolute_difference_as_percent_of_the_mean_size": 0.0, "mean_absolute_difference_in_changes_between_members_as_percent_of_their_mean_size": 9.3}}}, {"quantity": "shift of the named atom's line from the free molecule's, in eV", "methods_and_checks": ["Plane-wave PAW DFT in VASP 6.6.1, as the difference of total energies with and without a core hole, corrected on a surface for the hole's periodic images. Each functional takes the same structure, which r²SCAN+rVV10 in our DFT code relaxed, mostly from a learned potential's proposal. Each element's binding energies are tied to one measured line, so the functionals' agreement on their size shows little, and it's their changes between members that test them. The runs have a frozen core, and on our test molecules r²SCAN's 2p shifts of Al, Si, P and S were on average 6 to 7% larger than all-electron PySCF's, by up to 0.6 eV, and some metals' were off by as large a share or more. A small shift whose initial- and final-state parts nearly cancel can be off by a larger one. A member with unlike atoms of an element gives the sort that its note names. Unless the quantity names an element, that atom can be of another element from one member to the next, as the one that binds comes first. Outside metals each face has its own zero, its vacuum level, so a change of binding energy between faces includes that of their potentials, and spectra wouldn't show it as it stands. Members can differ in their site and coverage, and their own records have the known errors."], "members": [{"member": "H2O", "note": "1s of O in H2O, bonded to 2 H, and to Hf of the surface; counted from free H2O's O bonded to 2 H; its sort is unchecked against measurements", "r²SCAN": 0.98, "HSE06": 1.03, "PBEsol": 0.81}, {"member": "MeOH", "note": "1s of O in MeOH, bonded to H and C, and to Hf of the surface; counted from free MeOH's O bonded to H and C; its sort is unchecked against measurements", "r²SCAN": 0.97, "HSE06": 1.02, "PBEsol": 0.85}, {"member": "EtOH", "note": "1s of O in EtOH, bonded to H and C, and to Hf of the surface; counted from free EtOH's O bonded to H and C; its sort is unchecked against measurements", "r²SCAN": 1.01, "HSE06": 1.07, "PBEsol": 0.9}, {"member": "iPrOH", "note": "1s of O in iPrOH, bonded to H and C, and to Hf of the surface; counted from free iPrOH's O bonded to H and C; its sort is unchecked against measurements", "r²SCAN": 1.06, "HSE06": 1.12, "PBEsol": 0.94}], "agreement": {"margin": 0.1, "all methods": {"on_each_member's_sign": {"agree": 4, "disagree": 0}, "on_each_pair's_order": {"agree": 0, "disagree": 0, "too_close_to_tell": 6}}, "HSE06 against r²SCAN": {"on_each_member's_sign": {"agree": 4, "disagree": 0}, "on_each_pair's_order": {"agree": 0, "disagree": 0, "too_close_to_tell": 6}, "mean_difference": 0.055, "mean_absolute_difference_as_percent_of_the_mean_size": 5.5, "mean_absolute_difference_in_changes_between_members_as_percent_of_their_mean_size": null}, "PBEsol against r²SCAN": {"on_each_member's_sign": {"agree": 4, "disagree": 0}, "on_each_pair's_order": {"agree": 0, "disagree": 0, "too_close_to_tell": 6}, "mean_difference": -0.13, "mean_absolute_difference_as_percent_of_the_mean_size": 12.9, "mean_absolute_difference_in_changes_between_members_as_percent_of_their_mean_size": null}}}, {"quantity": "shift from the substrate's own line, of a surface atom that the species has changed, in eV", "methods_and_checks": ["Plane-wave PAW DFT in VASP 6.6.1, as the difference of total energies with and without a core hole, corrected on a surface for the hole's periodic images. Each functional takes the same structure, which r²SCAN+rVV10 in our DFT code relaxed, mostly from a learned potential's proposal. Each element's binding energies are tied to one measured line, so the functionals' agreement on their size shows little, and it's their changes between members that test them. The runs have a frozen core, and on our test molecules r²SCAN's 2p shifts of Al, Si, P and S were on average 6 to 7% larger than all-electron PySCF's, by up to 0.6 eV, and some metals' were off by as large a share or more. A small shift whose initial- and final-state parts nearly cancel can be off by a larger one. A member with unlike atoms of an element gives the sort that its note names. Unless the quantity names an element, that atom can be of another element from one member to the next, as the one that binds comes first. Outside metals each face has its own zero, its vacuum level, so a change of binding energy between faces includes that of their potentials, and spectra wouldn't show it as it stands. Members can differ in their site and coverage, and their own records have the known errors."], "members": [{"member": "H2O", "note": "4f7/2 of surface Hf bonded to 3 O and 4 F, and to O of the species; its sort is unchecked against measurements", "r²SCAN": 1.09, "HSE06": 1.13, "PBEsol": 1.04}, {"member": "MeOH", "note": "4f7/2 of surface Hf bonded to 3 O and 4 F, and to O of the species; its sort is unchecked against measurements", "r²SCAN": 1.02, "HSE06": 1.06, "PBEsol": 0.96}, {"member": "EtOH", "note": "4f7/2 of surface Hf bonded to 3 O and 4 F, and to O of the species; its sort is unchecked against measurements", "r²SCAN": 1.0, "HSE06": 1.04, "PBEsol": 0.94}, {"member": "iPrOH", "note": "4f7/2 of surface Hf bonded to 3 O and 4 F, and to O of the species; its sort is unchecked against measurements", "r²SCAN": 0.97, "HSE06": 1.02, "PBEsol": 0.92}], "agreement": {"margin": 0.1, "all methods": {"on_each_member's_sign": {"agree": 4, "disagree": 0}, "on_each_pair's_order": {"agree": 1, "disagree": 0, "too_close_to_tell": 5}}, "HSE06 against r²SCAN": {"on_each_member's_sign": {"agree": 4, "disagree": 0}, "on_each_pair's_order": {"agree": 1, "disagree": 0, "too_close_to_tell": 5}, "mean_difference": 0.0425, "mean_absolute_difference_as_percent_of_the_mean_size": 4.2, "mean_absolute_difference_in_changes_between_members_as_percent_of_their_mean_size": null}, "PBEsol against r²SCAN": {"on_each_member's_sign": {"agree": 4, "disagree": 0}, "on_each_pair's_order": {"agree": 1, "disagree": 0, "too_close_to_tell": 5}, "mean_difference": -0.055, "mean_absolute_difference_as_percent_of_the_mean_size": 5.4, "mean_absolute_difference_in_changes_between_members_as_percent_of_their_mean_size": null}}}, {"quantity": "C 1s binding energy from the clean face's vacuum level, in eV", "methods_and_checks": ["Plane-wave PAW DFT in VASP 6.6.1, as the difference of total energies with and without a core hole, corrected on a surface for the hole's periodic images. Each functional takes the same structure, which r²SCAN+rVV10 in our DFT code relaxed, mostly from a learned potential's proposal. Each element's binding energies are tied to one measured line, so the functionals' agreement on their size shows little, and it's their changes between members that test them. The runs have a frozen core, and on our test molecules r²SCAN's 2p shifts of Al, Si, P and S were on average 6 to 7% larger than all-electron PySCF's, by up to 0.6 eV, and some metals' were off by as large a share or more. A small shift whose initial- and final-state parts nearly cancel can be off by a larger one. A member with unlike atoms of an element gives the sort that its note names. Unless the quantity names an element, that atom can be of another element from one member to the next, as the one that binds comes first. Outside metals each face has its own zero, its vacuum level, so a change of binding energy between faces includes that of their potentials, and spectra wouldn't show it as it stands. Members can differ in their site and coverage, and their own records have the known errors."], "members": [{"member": "MeOH", "note": "1s of C in MeOH, bonded to 3 H and O; its sort is unchecked against measurements", "r²SCAN": 292.98, "HSE06": 293.05, "PBEsol": 292.85}, {"member": "EtOH", "note": "1s of C in EtOH, bonded to 2 H, O and C; its sort is unchecked against measurements", "r²SCAN": 292.87, "HSE06": 292.97, "PBEsol": 292.79}, {"member": "iPrOH", "note": "1s of C in iPrOH, bonded to H, O and 2 C; its sort is unchecked against measurements", "r²SCAN": 292.86, "HSE06": 292.98, "PBEsol": 292.82}], "agreement": {"margin": 0.1, "all methods": {"on_each_member's_sign": {"agree": 3, "disagree": 0}, "on_each_pair's_order": {"agree": 0, "disagree": 0, "too_close_to_tell": 3}}, "HSE06 against r²SCAN": {"on_each_member's_sign": {"agree": 3, "disagree": 0}, "on_each_pair's_order": {"agree": 0, "disagree": 0, "too_close_to_tell": 3}, "mean_difference": 0.0967, "mean_absolute_difference_as_percent_of_the_mean_size": 0.0, "mean_absolute_difference_in_changes_between_members_as_percent_of_their_mean_size": null}, "PBEsol against r²SCAN": {"on_each_member's_sign": {"agree": 3, "disagree": 0}, "on_each_pair's_order": {"agree": 0, "disagree": 0, "too_close_to_tell": 3}, "mean_difference": -0.0833, "mean_absolute_difference_as_percent_of_the_mean_size": 0.0, "mean_absolute_difference_in_changes_between_members_as_percent_of_their_mean_size": null}}}]}